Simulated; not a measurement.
{"formula": "SrCaGa4", "space_group": "Imm2", "property": "plasma frequency and Fermi velocity", "method": {"name": "r²SCAN", "program": "The DFT code and BoltzTraP2 26.3.1", "known_error": "In our tests on 28 metals, its plasma frequencies missed the measured ones by 13% in the median and were mostly too high, most of all in the magnets Fe and FeSn, at 1.7 and 2.6 times the measured."}, "notes": ["BoltzTraP2 interpolated the bands from 1619 irreducible k-points. The sums over the Fermi surface are at 300 K, without spin–orbit coupling. The plasma frequency is Drude's, unscreened. All electrons are taken to have one mean free path λ, which isn't calculated. Correlations that make electrons heavier are left out."], "values": {"plasma_frequency_eV": 2.81, "rms_fermi_velocity_1e5_m_per_s": 6.34, "resistivity_times_mean_free_path_1e-16_ohm_m2": 42.2, "lowest_plasma_frequency_eV": 2.42, "highest_plasma_frequency_eV": 3.44, "resistivity_times_mean_free_path_along_best_axis_1e-16_ohm_m2": 29.2, "resistivity_times_mean_free_path_along_worst_axis_1e-16_ohm_m2": 55.4}, "structure": {"cell": {"a": 4.622, "b": 7.594, "c": 7.6}, "sites": [["Sr", "2a", 0, 0, 0], ["Ca", "2b", 0, 0.5, 0.0906], ["Ga", "4d", 0, 0.1839, 0.3951], ["Ga", "4d", 0, 0.318, 0.7154]], "relaxed_in": "r²SCAN", "starting_structure": "a calculated one from the Alexandria database"}, "ground_state": {"method": "r²SCAN", "program": "dft", "energy_above_hull_meV_per_atom": 43, "magnetic_order": "none"}, "notes_on_the_results": {"notes": ["The plasma frequency is 3.44 eV along a, 2.47 along c and 2.42 along b, with a root mean square of 2.81. On their own k-mesh, these sums have 0.17 states per eV and atom at the Fermi level.", "The resistivity times λ is 29.2 × 10⁻¹⁶ Ω m² along a, 53.3 along c and 55.4 along b, with a harmonic mean of 42.2."]}, "run_times": {"this_property": ["r²SCAN single point with band energies, 2 runs (6 atoms, 320 k-points): 17 s (bands at 110 k-points) and 24 s (bands at 231 k-points) on 4 vCPUs (AMD EPYC).", "r²SCAN single point with band energies, 5 runs (6 atoms, 320 k-points): from 11 s (bands at 320 k-points) to 23 s (bands at 1,619 k-points) on 16 vCPUs (AMD EPYC), summing to 76 s.", "BoltzTraP2, band interpolation and Boltzmann transport, 4 runs (6 atoms, 4 bands): from 4 s (110 irreducible k-points) to 16 s (1,619 irreducible k-points) on 4 vCPUs (Intel Xeon), summing to 33 s.", "Together these used 25 vCPU-minutes."]}}